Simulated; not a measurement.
{"formula": "Mo3CrB4", "space_group": "Imm2", "property": "altermagnetism and spin splitting", "method": {"name": "r²SCAN", "program": "dft", "known_error": "Its classing of a given order agreed with a second analysis for all 137 antiferromagnets in our tests, so it is as sure as the calculated order and structure."}, "notes": ["In the calculated order, spins are opposed in all of the Cr–Cr pairs at 3.09 Å and in none at 4.36 Å. The real crystal's pattern can be another.", "The remaining notes are on the crystal's structure and ground state.", "r²SCAN puts the magnetic metals Cr, Fe and Co too low in energy beside many of their compounds, so one that has been made can seem unstable, most of all where that element is among its competing phases.", "r²SCAN can give a metal moments that are too large, or that the real one lacks, and can choose the wrong order."], "values": {"is_altermagnet": false, "largest_spin_moment_within_a_sphere_μB": 1.55}, "structure": {"cell": {"a": 3.08, "b": 3.09, "c": 16.667}, "sites": [["Mo", "2a", 0, 0, 0], ["Mo", "2a", 0, 0, 0.3934], ["Mo", "2b", 0, 0.5, 0.6476], ["Cr", "2b", 0, 0.5, 0.2536], ["B", "2a", 0, 0, 0.5445], ["B", "2a", 0, 0, 0.8489], ["B", "2b", 0, 0.5, 0.1072], ["B", "2b", 0, 0.5, 0.7883]], "relaxed_in": "r²SCAN", "starting_structure": "a calculated one from the Open Quantum Materials Database"}, "ground_state": {"method": "r²SCAN", "program": "dft", "energy_above_hull_meV_per_atom": 12, "magnetic_order": "antiferromagnetic"}, "notes_on_the_results": {"notes": ["It isn't an altermagnet, since a translation takes one spin's atoms to the other's, which makes the two spins' bands the same at every k-point. None of the orders that were searched is one."]}}